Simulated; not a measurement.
{"formula": "Cu10Te4S13", "space_group": "Cm", "property": "effective masses", "method": {"name": "r²SCAN without spin–orbit coupling or phonons, as the bare bands' conductivity masses, averaged over each edge's carriers at 300 K", "program": "The DFT code and BoltzTraP2 26.3.1"}, "notes": ["A carrier's mass is the harmonic mean over directions.", "The distance to the next band is the least at one k-point, among the states within 0.1 eV of the edge.", "Spin–orbit coupling on its heavy atoms can change the masses markedly.", "Coordinates of k are in the reciprocal axes of the conventional cell.", "The remaining notes are on the crystal's structure and ground state.", "r²SCAN puts Cu's and Ag's filled d levels too high, so such a compound's gap is typically 0.6 to 1.1 eV too narrow, and can close."], "caution": "Some of these results are doubtful; see the notes after them.", "values": {"electron_mass_mₑ": 0.95, "electron_masses_by_direction_mₑ": {"along b": 0.71, "at 5° from the normal to the ab plane": 0.73, "at 5° from a": 2.6}, "electron_density_of_states_mass_mₑ": 1.4, "effective_density_of_conduction_states_at_300_K_per_cm3": 4e+19, "conduction_bottom_at": "zone-boundary point k = (0, 1, 0.5)", "distance_to_the_next_conduction_band_eV": 0.14, "hole_mass_mₑ": 1.1, "hole_masses_by_direction_mₑ": {"at 11° from c": 0.63, "along b": 1.9, "at 11° from the normal to the bc plane": 2.0}, "hole_density_of_states_mass_mₑ": 1.1, "effective_density_of_valence_states_at_300_K_per_cm3": 3.1e+19, "valence_top_at": "Γ", "distance_to_the_next_valence_band_eV": 0.07}, "structure": {"cell": {"a": 10.142, "b": 14.619, "c": 8.914, "beta": 124.49}, "sites": [["Cu", "2a", 0, 0, 0], ["Cu", "2a", 0.4311, 0, 0.9897], ["Cu", "4b", 0.0952, 0.3742, 0.7456], ["Cu", "4b", 0.2147, 0.2545, 0.4976], ["Cu", "4b", 0.3305, 0.1098, 0.2265], ["Cu", "4b", 0.3356, 0.3747, 0.2451], ["Te", "2a", 0.2112, 0, 0.5283], ["Te", "2a", 0.6991, 0, 0.4696], ["Te", "4b", 0.4698, 0.2646, 0.9831], ["S", "2a", 0.2286, 0, 0.02], ["S", "2a", 0.7419, 0, 0.7711], ["S", "2a", 0.9631, 0, 0.2229], ["S", "4b", 0.0781, 0.3867, 0.9921], ["S", "4b", 0.1995, 0.2363, 0.7438], ["S", "4b", 0.3419, 0.1263, 0.4807], ["S", "4b", 0.3693, 0.3747, 0.5203], ["S", "4b", 0.453, 0.2401, 0.2453]], "relaxed_in": "r²SCAN", "starting_structure": "a calculated one from the Open Quantum Materials Database"}, "ground_state": {"method": "r²SCAN", "program": "dft", "energy_above_hull_meV_per_atom": 19, "magnetic_order": "none"}, "notes_on_the_results": {"notes": ["The gap of these bands, 0.57 eV, is well under HSE06's with spin–orbit coupling, 1.23, so their edges may be other states than the real ones, or have other shapes."], "on_the_method": {"known_error": "These bands' gap is far from HSE06's, which our tests don't cover, and a light band's mass can then be off by a factor of two or more."}}, "run_times": {"this_property": ["r²SCAN single point with band energies, 6 runs (27 atoms, 45 k-points): from 24 s (bands at 9 k-points) to 4.1 min (bands at 320 k-points) on 16 vCPUs (AMD EPYC), summing to 15 min.", "BoltzTraP2, band interpolation and Boltzmann transport (27 atoms, 8 bands, 494 irreducible k-points): 13 s on 4 vCPUs (AMD EPYC).", "Together these used 4.1 vCPU-hours."]}}